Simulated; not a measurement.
{"material": "β-Al₀.₂₅In₀.₂₅Ga₁.₅O₃/β-Al₀.₅Ga₁.₅O₃ on β-Al₀.₅Ga₁.₅O₃(−201)", "family": "junctions of β-Ga₂O₃'s alloys", "design": {"substrate": "beta-Al0.5Ga1.5O3", "face": "-201", "first": "beta-Al0.25In0.25Ga1.5O3", "second": "beta-Al0.5Ga1.5O3"}, "junction": "β-Al₀.₂₅In₀.₂₅Ga₁.₅O₃/β-Al₀.₅Ga₁.₅O₃ on β-Al₀.₅Ga₁.₅O₃(−201)", "structure": "β-gallia", "substrate": "β-Al₀.₅Ga₁.₅O₃", "face": "(−201)", "method": {"program": "dft", "version": "0.2.0 for most permittivities and relaxations of superlattices", "settings": "PAW at 520 eV. Each layer is relaxed in r²SCAN as a strained bulk crystal. Its band edges are those of a dielectric-dependent hybrid, which is PBE0 with its share of exact exchange set once to the inverse of the layer's electronic permittivity in r²SCAN. r²SCAN adds the shifts from a finer k-mesh and from spin–orbit coupling. The potentials at the atoms of an r²SCAN superlattice line up the two layers, whose middles are held while the interfaces relax, and the barriers are the mean of its two interfaces'."}, "check_against_measurements": {"summary": "The barrier for electrons was compared with 10 measured junctions of β-(Al,Ga)₂O₃ on β-Ga₂O₃ (Bhuiyan et al., 2020, 2021 and 2023; Wakabayashi et al., 2018), each a valence offset from photoemission plus measured gaps, with up to 52% Al, which was rounded to eighths. Its mean error was 0.07 eV in a value and 0.12 eV in a change between two junctions, but nine of the ten come from one laboratory and are uncertain by 0.15 to 0.2 eV, and four are on (100), which isn't offered here since its calculated value depends by up to 0.2 eV on where the alloy's cell is cut. The barrier for holes, on which the type of alignment rests, failed its check, and the face's effect, alloys with In or more Al, other substrates and the gaps are unchecked.", "properties": {"barrier for electrons": {"bar": "met", "least_change_taken_as_resolved": "0.2 eV"}}, "failed": {"barrier for holes": "an error in a change of 0.133 eV, against a bar of 0.06 and 0.125 for predicting no change"}}, "warnings": "An alloy is one small ordered cell, the interfaces are undoped, and the atoms don't vibrate. Whether a layer could be grown, or would relax its strain, separate or take another structure, is untested.", "definitions": "The barrier for electrons is the second layer's conduction edge less the first's, and that for holes is the first's valence edge less the second's. Of the four methods, the last is the result, and the only one that the check against measurements speaks of. The substrate only sets the lattice in the plane. Strain is positive under tension, against a lattice that in an alloy is interpolated linearly between calculated ones.", "barriers_from_the_first_layer_into_the_second_eV": {"r²SCAN": {"electrons": 0.252, "holes": 0.084}, "HSE06": {"electrons": 0.256, "holes": 0.079}, "dielectric-dependent hybrid": {"electrons": 0.296, "holes": 0.142}, "that hybrid with spin–orbit coupling": {"electrons": 0.296, "holes": 0.142}}, "calculated_alignment": "straddling (type I)", "layers": [{"material": "β-Al₀.₂₅In₀.₂₅Ga₁.₅O₃", "is_an_ordered_model_of_an_alloy": true, "strains_along_the_cell_vectors_in_the_plane_percent": [-2.2, -2.05], "principal_strains_in_the_plane_percent": [-2.2, -2.05], "strain_along_the_growth_percent": 1.85, "mean_bonds_A": {"In–O": 2.125, "Al–O": 1.936, "Ga–O": 1.992, "Ga–O in tetrahedra": 1.838}, "electronic_permittivity_r2scan": 3.69, "share_of_exact_exchange": 0.271, "orbitals_of_the_edges_r2scan": {"valence": {"O 2p": 0.981, "Ga 4p": 0.006, "Ga 3d": 0.006}, "conduction": {"O 2s": 0.306, "O 2p": 0.039, "In 5s": 0.121, "Al 3s": 0.036, "Ga 4s": 0.477, "Ga 4p": 0.018}}, "gap_eV": {"r²SCAN": 3.034, "HSE06": 4.168, "dielectric-dependent hybrid": 5.115, "that hybrid with spin–orbit coupling": 5.115}, "structure_before_relaxing_A": {"symbols": ["O", "O", "O", "O", "O", "O", "O", "O", "O", "O", "O", "O", "In", "Al", "Ga", "Ga", "Ga", "Ga", "Ga", "Ga"], "cell": [[14.598322, 0.0, 0.0], [0.0, 3.007, 0.0], [3.492951, 0.0, 4.772063]], "positions": [[3.28348, 0.0, 1.035538], [10.582641, 1.5035, 1.035538], [12.958048, 0.0, 1.049854], [5.658887, 1.5035, 1.049854], [8.1664, 0.0, 1.264597], [15.465561, 1.5035, 1.264597], [9.924873, 0.0, 3.507466], [2.625712, 1.5035, 3.507466], [5.133225, 0.0, 3.722209], [12.432386, 1.5035, 3.722209], [14.807793, 0.0, 3.736525], [7.508632, 1.5035, 3.736525], [4.984387, 0.0, 0.028632], [12.283548, 1.5035, 0.028632], [13.106885, 0.0, 4.74343], [5.807724, 1.5035, 4.74343], [14.629259, 0.0, 1.837244], [7.330098, 1.5035, 1.837244], [3.462014, 0.0, 2.934819], [10.761175, 1.5035, 2.934819]]}, "structure_after_relaxing_A": {"symbols": ["O", "O", "O", "O", "O", "O", "O", "O", "O", "O", "O", "O", "In", "Al", "Ga", "Ga", "Ga", "Ga", "Ga", "Ga"], "cell": [[14.598322, 0.0, 0.0], [0.0, 3.007, 0.0], [3.412162, 0.0, 4.797897]], "positions": [[3.120455, 0.0, 1.09496], [10.644973, 1.5035, 0.961153], [12.889489, 0.0, 0.997253], [5.69747, 1.5035, 1.265976], [8.224488, 0.0, 1.238975], [15.34532, 1.5035, 1.316221], [10.029636, 0.0, 3.408619], [2.49129, 1.5035, 3.581324], [4.94873, 0.0, 3.808503], [12.480116, 1.5035, 3.688188], [14.803382, 0.0, 3.767895], [7.35272, 1.5035, 3.725737], [5.029129, 0.0, 0.015992], [12.29126, 1.5035, -0.020525], [13.084424, 0.0, 4.758728], [5.582962, 1.5035, 4.822995], [14.493935, 0.0, 1.908306], [7.388786, 1.5035, 1.883605], [3.324679, 0.0, 2.951821], [10.881594, 1.5035, 2.803248]]}}, {"material": "β-Al₀.₅Ga₁.₅O₃", "is_an_ordered_model_of_an_alloy": true, "strains_along_the_cell_vectors_in_the_plane_percent": [0.0, 0.0], "principal_strains_in_the_plane_percent": [0.0, 0.0], "strain_along_the_growth_percent": -0.04, "mean_bonds_A": {"Al–O": 1.941, "Ga–O": 1.99, "Ga–O in tetrahedra": 1.843}, "electronic_permittivity_r2scan": 3.56, "share_of_exact_exchange": 0.281, "orbitals_of_the_edges_r2scan": {"valence": {"O 2p": 0.984, "Ga 3d": 0.011}, "conduction": {"O 2s": 0.307, "O 2p": 0.046, "Al 3s": 0.075, "Ga 4s": 0.559, "Ga 4p": 0.012}}, "gap_eV": {"r²SCAN": 3.37, "HSE06": 4.502, "dielectric-dependent hybrid": 5.553, "that hybrid with spin–orbit coupling": 5.554}, "structure_before_relaxing_A": {"symbols": ["O", "O", "O", "O", "O", "O", "O", "O", "O", "O", "O", "O", "Al", "Ga", "Al", "Ga", "Ga", "Ga", "Ga", "Ga"], "cell": [[14.598322, 0.0, 0.0], [0.0, 3.007, 0.0], [3.398324, 0.0, 4.651937]], "positions": [[3.262946, 0.0, 1.00947], [10.562107, 1.5035, 1.00947], [12.93723, 0.0, 1.023426], [5.638069, 1.5035, 1.023426], [8.141324, 0.0, 1.232763], [15.440485, 1.5035, 1.232763], [9.855323, 0.0, 3.419173], [2.556162, 1.5035, 3.419173], [5.059416, 0.0, 3.62851], [12.358577, 1.5035, 3.62851], [14.7337, 0.0, 3.642466], [7.434539, 1.5035, 3.642466], [4.983819, 0.0, 0.027912], [12.28298, 1.5035, 0.027912], [13.012827, 0.0, 4.624025], [5.713666, 1.5035, 4.624025], [14.592828, 0.0, 1.790996], [7.293667, 1.5035, 1.790996], [3.403818, 0.0, 2.860941], [10.702979, 1.5035, 2.860941]]}, "structure_after_relaxing_A": {"symbols": ["O", "O", "O", "O", "O", "O", "O", "O", "O", "O", "O", "O", "Al", "Ga", "Al", "Ga", "Ga", "Ga", "Ga", "Ga"], "cell": [[14.598322, 0.0, 0.0], [0.0, 3.007, 0.0], [3.409314, 0.0, 4.650172]], "positions": [[3.338374, 0.0, 0.98453], [10.512331, 1.5035, 1.007306], [12.917642, -0.0, 1.042019], [5.651701, 1.5035, 0.962062], [8.175895, 0.0, 1.195284], [15.456874, 1.5035, 1.225825], [9.831742, -0.0, 3.454888], [2.550763, 1.5035, 3.424346], [5.089994, 0.0, 3.608153], [12.355935, 1.5035, 3.68811], [14.669262, -0.0, 3.665642], [7.495305, 1.5035, 3.642866], [5.008278, 0.0, 0.000463], [12.252828, 1.5035, 0.022596], [12.999359, -0.0, 4.649708], [5.754809, 1.5035, 4.627576], [14.579031, -0.0, 1.806134], [7.297231, 1.5035, 1.777911], [3.428606, 0.0, 2.844038], [10.710405, 1.5035, 2.872261]]}}], "superlattice": {"thicknesses_A": {"β-Al₀.₂₅In₀.₂₅Ga₁.₅O₃": 14.4, "β-Al₀.₅Ga₁.₅O₃": 14.0}, "atoms_held": [1, 4, 7, 10, 13, 16, 19, 22, 25, 28, 31, 34, 37, 40, 43, 46, 49, 52, 55, 58, 61, 64, 67, 70, 73, 76, 79, 82, 85, 88, 91, 94, 97, 100, 103, 106, 109, 112, 115, 118], "structure_before_relaxing_A": {"symbols": ["O", "O", "O", "O", "O", "O", "O", "O", "O", "O", "O", "O", "O", "O", "O", "O", "O", "O", "O", "O", "O", "O", "O", "O", "O", "O", "O", "O", "O", "O", "O", "O", "O", "O", "O", "O", "In", "In", "In", "Al", "Al", "Al", "Ga", "Ga", "Ga", "Ga", "Ga", "Ga", "Ga", "Ga", "Ga", "Ga", "Ga", "Ga", "Ga", "Ga", "Ga", "Ga", "Ga", "Ga", "O", "O", "O", "O", "O", "O", "O", "O", "O", "O", "O", "O", "O", "O", "O", "O", "O", "O", "O", "O", "O", "O", "O", "O", "O", "O", "O", "O", "O", "O", "O", "O", "O", "O", "O", "O", "Al", "Al", "Al", "Ga", "Ga", "Ga", "Al", "Al", "Al", "Ga", "Ga", "Ga", "Ga", "Ga", "Ga", "Ga", "Ga", "Ga", "Ga", "Ga", "Ga", "Ga", "Ga", "Ga"], "cell": [[14.598322, 0.0, 0.0], [0.0, 3.007, 0.0], [5.866106, 0.0, 28.344207]], "positions": [[3.120455, 0.0, 1.09496], [6.532617, 0.0, 5.892857], [9.944779, 0.0, 10.690754], [10.644973, 1.5035, 0.961153], [14.057135, 1.5035, 5.75905], [2.870975, 1.5035, 10.556947], [12.889489, 0.0, 0.997253], [1.703329, 0.0, 5.79515], [5.115491, 0.0, 10.593047], [5.69747, 1.5035, 1.265976], [9.109632, 1.5035, 6.063873], [12.521794, 1.5035, 10.86177], [8.224488, 0.0, 1.238975], [11.63665, 0.0, 6.036872], [15.048812, 0.0, 10.834769], [0.746998, 1.5035, 1.316221], [4.15916, 1.5035, 6.114118], [7.571322, 1.5035, 10.912015], [10.029636, 0.0, 3.408619], [13.441798, 0.0, 8.206516], [16.85396, 0.0, 13.004413], [2.49129, 1.5035, 3.581324], [5.903452, 1.5035, 8.379221], [9.315614, 1.5035, 13.177118], [4.94873, 0.0, 3.808503], [8.360892, 0.0, 8.6064], [11.773054, 0.0, 13.404297], [12.480116, 1.5035, 3.688188], [15.892278, 1.5035, 8.486085], [4.706118, 1.5035, 13.283982], [14.803382, 0.0, 3.767895], [3.617222, 0.0, 8.565792], [7.029384, 0.0, 13.363689], [7.35272, 1.5035, 3.725737], [10.764882, 1.5035, 8.523634], [14.177044, 1.5035, 13.321531], [5.029129, 0.0, 0.015992], [8.441291, 0.0, 4.813889], [11.853453, 0.0, 9.611786], [18.157366, 1.5035, 28.323682], [1.1051, 1.5035, 4.777372], [4.517262, 1.5035, 9.575269], [13.084424, 0.0, 4.758728], [16.496586, 0.0, 9.556625], [5.310426, 0.0, 14.354522], [5.582962, 1.5035, 4.822995], [8.995124, 1.5035, 9.620892], [12.407286, 1.5035, 14.418789], [14.493935, 0.0, 1.908306], [3.307775, 0.0, 6.706203], [6.719937, 0.0, 11.5041], [7.388786, 1.5035, 1.883605], [10.800948, 1.5035, 6.681502], [14.21311, 1.5035, 11.479399], [3.324679, 0.0, 2.951821], [6.736841, 0.0, 7.749718], [10.149003, 0.0, 12.547615], [10.881594, 1.5035, 2.803248], [14.293756, 1.5035, 7.601145], [3.107596, 1.5035, 12.399042], [13.57486, 0.0, 15.378221], [16.984174, 0.0, 20.028393], [5.795166, 0.0, 24.678565], [6.150495, 1.5035, 15.400997], [9.559809, 1.5035, 20.051169], [12.969123, 1.5035, 24.701341], [8.555806, 0.0, 15.43571], [11.96512, 0.0, 20.085882], [15.374434, 0.0, 24.736054], [15.888187, 1.5035, 15.355753], [4.699179, 1.5035, 20.005925], [8.108493, 1.5035, 24.656097], [3.814059, 0.0, 15.588975], [7.223373, 0.0, 20.239147], [10.632687, 0.0, 24.889319], [11.095038, 1.5035, 15.619516], [14.504352, 1.5035, 20.269688], [17.913666, 1.5035, 24.91986], [5.469906, 0.0, 17.848579], [8.87922, 0.0, 22.498751], [12.288534, 0.0, 27.148923], [12.787249, 1.5035, 17.818037], [16.196563, 1.5035, 22.468209], [19.605877, 1.5035, 27.118381], [15.32648, 0.0, 18.001844], [18.735794, 0.0, 22.652016], [7.546786, 0.0, 27.302188], [7.994099, 1.5035, 18.081801], [11.403413, 1.5035, 22.731973], [14.812727, 1.5035, 27.382145], [10.307426, 0.0, 18.059333], [13.71674, 0.0, 22.709505], [17.126054, 0.0, 27.359677], [17.731791, 1.5035, 18.036557], [6.542783, 1.5035, 22.686729], [9.952097, 1.5035, 27.336901], [15.244764, 0.0, 14.394154], [4.055756, 0.0, 19.044326], [7.46507, 0.0, 23.694498], [7.890992, 1.5035, 14.416287], [11.300306, 1.5035, 19.066459], [14.70962, 1.5035, 23.716631], [8.637523, 0.0, 19.043399], [12.046837, 0.0, 23.693571], [15.456151, 0.0, 28.343743], [15.991295, 1.5035, 19.021267], [19.400609, 1.5035, 23.671439], [8.211601, 1.5035, 28.321611], [10.217195, 0.0, 16.199825], [13.626509, 0.0, 20.849997], [17.035823, 0.0, 25.500169], [17.533717, 1.5035, 16.171602], [6.344709, 1.5035, 20.821774], [9.754023, 1.5035, 25.471946], [13.665092, 0.0, 17.237729], [17.074406, 0.0, 21.887901], [5.885398, 0.0, 26.538073], [6.348569, 1.5035, 17.265952], [9.757883, 1.5035, 21.916124], [13.167197, 1.5035, 26.566296]]}, "structure_after_relaxing_A": {"symbols": ["O", "O", "O", "O", "O", "O", "O", "O", "O", "O", "O", "O", "O", "O", "O", "O", "O", "O", "O", "O", "O", "O", "O", "O", "O", "O", "O", "O", "O", "O", "O", "O", "O", "O", "O", "O", "In", "In", "In", "Al", "Al", "Al", "Ga", "Ga", "Ga", "Ga", "Ga", "Ga", "Ga", "Ga", "Ga", "Ga", "Ga", "Ga", "Ga", "Ga", "Ga", "Ga", "Ga", "Ga", "O", "O", "O", "O", "O", "O", "O", "O", "O", "O", "O", "O", "O", "O", "O", "O", "O", "O", "O", "O", "O", "O", "O", "O", "O", "O", "O", "O", "O", "O", "O", "O", "O", "O", "O", "O", "Al", "Al", "Al", "Ga", "Ga", "Ga", "Al", "Al", "Al", "Ga", "Ga", "Ga", "Ga", "Ga", "Ga", "Ga", "Ga", "Ga", "Ga", "Ga", "Ga", "Ga", "Ga", "Ga"], "cell": [[14.598322, 0.0, 0.0], [0.0, 3.007, 0.0], [5.866106, 0.0, 28.344207]], "positions": [[3.123753, 0.0, 1.129262], [6.532617, 0.0, 5.892857], [9.958755, 0.0, 10.676245], [10.63163, 1.5035, 0.978631], [14.057135, 1.5035, 5.75905], [2.852427, 1.5035, 10.604736], [12.894955, 0.0, 1.021406], [1.703329, 0.0, 5.79515], [5.121988, -0.0, 10.567794], [5.726026, 1.5035, 1.267592], [9.109632, 1.5035, 6.063873], [12.542197, 1.5035, 10.878375], [8.300537, 0.0, 1.249832], [11.63665, 0.0, 6.036872], [15.037568, -0.0, 10.814905], [0.7412, 1.5035, 1.317638], [4.15916, 1.5035, 6.114118], [7.583612, 1.5035, 10.920513], [10.050179, 0.0, 3.435794], [13.441798, 0.0, 8.206516], [16.645389, -0.0, 13.094013], [2.489985, 1.5035, 3.587645], [5.903452, 1.5035, 8.379221], [9.379185, 1.5035, 13.143708], [4.95814, 0.0, 3.817714], [8.360892, 0.0, 8.6064], [11.872106, 0.0, 13.340896], [12.496833, 1.5035, 3.684778], [15.892278, 1.5035, 8.486085], [4.572706, 1.5035, 13.290349], [14.810674, 0.0, 3.775967], [3.617222, 0.0, 8.565792], [6.932243, -0.0, 13.340575], [7.363963, 1.5035, 3.714984], [10.764882, 1.5035, 8.523634], [14.343465, 1.5035, 13.359909], [5.015453, 0.0, 0.032868], [8.441291, 0.0, 4.813889], [11.868282, 0.0, 9.617904], [18.151798, 1.5035, 28.371702], [1.1051, 1.5035, 4.777372], [4.513051, 1.5035, 9.592376], [13.084431, 0.0, 4.767663], [16.496586, 0.0, 9.556625], [5.217539, -0.0, 14.347024], [5.594347, 1.5035, 4.829487], [8.995124, 1.5035, 9.620892], [12.551931, 1.5035, 14.326929], [14.50022, 0.0, 1.929973], [3.307775, 0.0, 6.706203], [6.711137, -0.0, 11.476162], [7.429269, 1.5035, 1.86491], [10.800948, 1.5035, 6.681502], [14.239885, 1.5035, 11.507688], [3.334337, 0.0, 2.982102], [6.736841, 0.0, 7.749718], [10.216537, 0.0, 12.522574], [10.886154, 1.5035, 2.821591], [14.293756, 1.5035, 7.601145], [2.927598, 1.5035, 12.483033], [13.573344, -0.0, 15.341514], [16.984174, 0.0, 20.028393], [5.778334, -0.0, 24.691924], [6.175881, 1.5035, 15.392548], [9.559809, 1.5035, 20.051169], [12.985799, 1.5035, 24.662104], [8.554688, -0.0, 15.409366], [11.96512, 0.0, 20.085882], [15.363809, 0.0, 24.76251], [15.887643, 1.5035, 15.313401], [4.699179, 1.5035, 20.005925], [8.087464, 1.5035, 24.63981], [3.759328, -0.0, 15.588928], [7.223373, 0.0, 20.239147], [10.641519, 0.0, 24.910498], [11.102152, 1.5035, 15.62634], [14.504352, 1.5035, 20.269688], [17.896768, 1.5035, 24.908496], [5.463144, -0.0, 17.837815], [8.87922, 0.0, 22.498751], [12.514056, 0.0, 27.069843], [12.795516, 1.5035, 17.816423], [16.196563, 1.5035, 22.468209], [19.532176, 1.5035, 27.145624], [15.321652, -0.0, 17.984704], [18.735794, 0.0, 22.652016], [7.429896, -0.0, 27.378715], [7.988406, 1.5035, 18.083903], [11.403413, 1.5035, 22.731973], [14.951676, 1.5035, 27.389146], [10.304979, -0.0, 18.053913], [13.71674, 0.0, 22.709505], [17.226705, 0.0, 27.383508], [17.723884, 1.5035, 18.040693], [6.542783, 1.5035, 22.686729], [9.762439, 1.5035, 27.295176], [15.248774, -0.0, 14.357871], [4.055756, 0.0, 19.044326], [7.450218, -0.0, 23.686852], [7.900246, 1.5035, 14.368976], [11.300306, 1.5035, 19.066459], [14.715937, 1.5035, 23.695051], [8.638595, -0.0, 19.035988], [12.046837, 0.0, 23.693571], [15.565577, 0.0, 28.358501], [15.9817, 1.5035, 19.012187], [19.400609, 1.5035, 23.671439], [8.060472, 1.5035, 28.411658], [10.210986, -0.0, 16.182048], [13.626509, 0.0, 20.849997], [17.040333, 0.0, 25.527639], [17.500176, 1.5035, 16.181309], [6.344709, 1.5035, 20.821774], [9.725099, 1.5035, 25.438765], [13.655452, -0.0, 17.203902], [17.074406, 0.0, 21.887901], [5.80969, -0.0, 26.560703], [6.349179, 1.5035, 17.255136], [9.757883, 1.5035, 21.916124], [13.362663, 1.5035, 26.485954]]}}, "run_times": ["r²SCAN relaxation of a strained layer in the DFT code, 2 runs (20 atoms): 19 to 78 s each on 16 vCPUs (AMD EPYC).", "r²SCAN bands and permittivity of a strained layer in the DFT code, 2 runs (20 atoms): 104 to 136 s each on 16 vCPUs (Intel Xeon).", "r²SCAN, HSE06, dielectric-dependent hybrid and spin–orbit levels of a strained layer in the DFT code, 2 runs (20 atoms): 35 to 53 s each on 16 vCPUs (AMD EPYC).", "r²SCAN relaxation of the superlattice (120 atoms): 156 s on 16 vCPUs (Intel Xeon)."]}